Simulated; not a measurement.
{"formula": "NaTlSiF6", "space_group": "P312", "property": "Bader charges", "method": {"name": "r²SCAN, with Bader's analysis of the density", "program": "our DFT code", "known_error": "In our tests on over 100 crystals, our DFT code's and VASP's mean charges of an element differed by 0.01 e in the median, and by about 0.3 e at most, in perchlorates, where our DFT code's match a calculation with all the electrons."}, "notes": ["A Bader charge is not an oxidation state: in a salt it's usually smaller, and in an alloy it also counts how the atoms share the space.", "Our own script averages the atoms' charges, and gives any maximum of the density on a bond between two like atoms of a non-metal or metalloid to those atoms.", "The values leave out spin–orbit coupling.", "The remaining notes are on the crystal's structure and ground state.", "Without spin–orbit coupling, the gap in r²SCAN of a halide of Tl or Pb is typically about 10% too narrow.", "With spin–orbit coupling a gap in r²SCAN is usually too narrow, so it needn't be nearer the real one than the gap without."], "structure": {"cell": {"a": 5.492, "c": 5.633}, "sites": [["Na", "1a", 0, 0, 0], ["Tl", "1d", "1/3", "2/3", 0.5], ["Si", "1e", "2/3", "1/3", 0], ["F", "6l", 0.4097, 0.084, 0.8268]], "relaxed_in": "r²SCAN", "starting_structure": "a calculated one from the Alexandria database"}, "values": {"mean_charges_e": {"Na": 0.91, "Tl": 0.94, "Si": 3.41, "F": -0.88}, "mean_basin_volumes_Å3": {"Na": 8.4, "Tl": 32.5, "Si": 2.3, "F": 15.9}}, "ground_state": {"method": "r²SCAN", "program": "our DFT code", "energy_above_hull_meV_per_atom": 29, "magnetic_order": "none"}, "notes_on_the_results": {"notes": ["The basins leave out 6% of the cell, where the density is under 0.001 electrons per bohr³."]}, "run_times": {"this_property": ["Our DFT code, r²SCAN single point with Bader charges (9 atoms, 7×7×7 k-mesh): 25 s on 4 vCPUs (Intel Xeon)."]}}